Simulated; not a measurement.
{"subject": "Diffusion of Re along the Σ7 (21-30)[0001] symmetric tilt boundary of Ru (hcp)", "series": ["Solutes and the host's own atoms diffusing along the Σ7 (21-30)[0001] symmetric tilt boundary of Ru (hcp), in which the moving element changes", "Diffusion of Re along grain boundaries of Ru (hcp), in which the boundary changes", "Diffusion of Re along the Σ7 (21-30)[0001] symmetric tilt boundary of metals, in which the host changes"], "method": "Plane-wave PAW r²SCAN, at a cutoff of 450 eV, with no spin–orbit coupling, zero-point energy, tunnelling or entropy. The periodic cell has 108 sites and one defect, 8.3 Å from its images. Its size is fixed, as are the atoms at its second boundary, 12.2 Å away. The perfect crystal's cell has 96 sites, and meshes that are about as dense. A learned potential proposed the defect's forms and the hops between them, some of several atoms at once, within about 4.5 Å of the boundary. An optimiser of ours then relaxed on r²SCAN's forces the forms that might be lowest, and the forms and saddles of the lowest routes, aiming at 0.03 eV/Å, on 6 k-points and with a Gaussian smearing of 0.25 eV. Those runs had no spin. It passed by those of the host's hops that the potential, corrected by the case's DFT results, put about 0.3 eV or more under their route's top. For some lesser hop it found only a path that stays under the route's top, and no saddle. Hops in which atoms pass from site to site in a ring round the cell were left out. Each relaxed hop was traced from end to end, in steps that move no atom by more than about 1 Å, so a short one may have no points but its ends and its top. No frequencies were calculated. Each energy is a single point on 39 k-points, with a search for lower electronic states, extrapolated from a smearing of 0.15 eV. There the program solves a few k-points and interpolates to the rest, and the search's trials take a coarser mesh. The other methods are such single points on r²SCAN's deciding structures, on 39 k-points, scaled to their own volume of Ru: PBEsol (360 eV, lengths × 0.9954) and RPBE (360 eV, lengths × 1.0116). Lengths, charges and moments are r²SCAN's. A route is a chain of hops that carries Re on without end, at least partly along the named direction, and its migration barrier is its highest point over that defect's lowest form. A guest and its vacancy or extra atom travel together, within about half the cell's width, so routes on which they part are left out. Each activation energy counts from the lowest state in its own cell, so where the boundary binds the mover it can have a higher one than the crystal and still carry more. An activation energy adds the cost of forming that defect from the lowest state of Re in the same cell, with the host's atoms taken from or given to the perfect crystal.", "known_errors": "In random cases without a gap, a second search, twice as hard and on another potential, changed the easiest direction's value by 0.03 eV on average (2% of the mean value), and by over 0.1 eV in 4 of 32, and the other direction's by 0.02 eV on average (1% of the mean value), and by over 0.1 eV in 3 of 32. In tests, mostly of metals' grain boundaries, a new search in a cell of about twice the area changed the easiest direction's value by 0.15 eV on average (8% of the mean value), and by over 0.1 eV in 7 of 12, and the other direction's by 0.13 eV on average (6% of the mean value), and by over 0.1 eV in 3 of 11. One ordered boundary or interface at 0 K isn't a real one, which is more disordered and has many routes.", "lab_check": "This sort missed its lab check, of activation energies in metals. Differences between guests in one metal were off by 0.41 eV, or 148% of their measured size. Differences between metals' self-diffusion were off by 0.50 eV, or 54% of their measured size. Most guests' measurements are of the triple product, which includes segregation, and were compared with the route's top over the guest in the perfect crystal. The median of three of our higher-energy boundaries stood for a polycrystal. Each was taken in its easiest direction, though a real polycrystal needs the harder ones too.", "clean_boundary": {"method": "r²SCAN", "crystal": "hcp", "sigma": 7, "disorientation_deg": 21.79, "energy_J_m2": 1.841, "excess_volume_A": 0.29, "work_of_separation_J_m2": 5.22, "roomiest_hole_radius_A": 2.02, "roomiest_hole_radius_in_the_bulk_A": 1.89, "repeat_in_coincidence_cells": 1, "found_by": "A search of 1,330 trials on interatomic potentials, ranked by the learned PET-MAD, varied the grains' slide, the boundary's number of atoms and its repeat, at the crystal's composition. r²SCAN relaxed the lowest candidates, and this is the lowest of those that ended soundly, or the simplest that ties with it."}, "doubts": ["Some of these results are doubtful; see the notes after them."], "in_the_perfect_crystal": [{"defect": "Re on a site", "searched": {"PET-MAD": {"starts": 5, "forms": 1}, "r²SCAN": {"forms": 1}}, "forms": [{"form": "A", "Re": {"neighbours_A": {"Ru": [2.64, 2.64, 2.64, 2.64, 2.64, 2.64, 2.71, 2.71, 2.71, 2.71, 2.71, 2.71]}, "next_atom_beyond_those_A": 3.78, "Voronoi_volume_A3": 13.5, "from_the_nearest_Ru_site_A": 0.0, "Bader_charge_e": 0.35}, "over_the_lowest_form_eV": {"r²SCAN": 0.0}}], "lowest_form_over_the_lowest_state_of_Re_here_eV": {"r²SCAN": 0.0, "PBEsol": 0.0, "RPBE": 0.0}}, {"defect": "Re in place of Ru, with one Ru vacancy", "searched": {"PET-MAD": {"starts": 40, "forms": 13, "paths": 31}, "r²SCAN": {"forms": 12, "paths": 2, "further_tops_looked_at": 2}}, "forms": [{"form": "A", "Re": {"neighbours_A": {"Ru": [2.64, 2.64, 2.64, 2.64, 2.64, 2.65, 2.71, 2.71, 2.71, 2.71, 2.72, 2.72]}, "next_atom_beyond_those_A": 3.77, "Voronoi_volume_A3": 13.6, "from_the_nearest_Ru_site_A": 0.0, "Bader_charge_e": 0.38}, "emptiest_Ru_site_before_it_was_emptied": {"neighbours_A": {"Ru": [2.64, 2.64, 2.64, 2.64, 2.64, 2.64, 2.7, 2.7, 2.7, 2.7, 2.7, 2.7]}, "next_atom_beyond_those_A": 3.78, "Voronoi_volume_A3": 13.5}, "nearest_atom_to_that_site_now_A": 2.61, "Re_to_that_A": 5.41, "over_the_lowest_form_eV": {"r²SCAN": 0.0}}, {"form": "B", "Re": {"neighbours_A": {"Ru": [2.64, 2.64, 2.64, 2.65, 2.65, 2.66, 2.69, 2.7, 2.71, 2.71, 2.71, 2.72]}, "next_atom_beyond_those_A": 3.77, "Voronoi_volume_A3": 13.5, "from_the_nearest_Ru_site_A": 0.02, "Bader_charge_e": 0.36}, "emptiest_Ru_site_before_it_was_emptied": {"neighbours_A": {"Ru": [2.64, 2.64, 2.64, 2.64, 2.64, 2.64, 2.7, 2.7, 2.7, 2.7, 2.7, 2.7]}, "next_atom_beyond_those_A": 3.78, "Voronoi_volume_A3": 13.5}, "nearest_atom_to_that_site_now_A": 2.6, "Re_to_that_A": 5.03, "over_the_lowest_form_eV": {"r²SCAN": 0.01}}, {"form": "C", "Re": {"neighbours_A": {"Ru": [2.63, 2.63, 2.64, 2.64, 2.64, 2.65, 2.71, 2.71, 2.71, 2.71, 2.71, 2.72]}, "next_atom_beyond_those_A": 3.78, "Voronoi_volume_A3": 13.5, "from_the_nearest_Ru_site_A": 0.02, "Bader_charge_e": 0.34}, "emptiest_Ru_site_before_it_was_emptied": {"neighbours_A": {"Ru": [2.64, 2.64, 2.64, 2.64, 2.64, 2.64, 2.7, 2.7, 2.7, 2.7, 2.7, 2.7]}, "next_atom_beyond_those_A": 3.78, "Voronoi_volume_A3": 13.5}, "nearest_atom_to_that_site_now_A": 2.61, "Re_to_that_A": 3.76, "over_the_lowest_form_eV": {"r²SCAN": 0.04}}, {"form": "D", "Re": {"neighbours_A": {"Ru": [2.63, 2.63, 2.63, 2.63, 2.65, 2.65, 2.65, 2.71, 2.71, 2.75, 2.75]}, "next_atom_beyond_those_A": 3.74, "Voronoi_volume_A3": 14.6, "from_the_nearest_Ru_site_A": 0.05, "Bader_charge_e": 0.34}, "emptiest_Ru_site_before_it_was_emptied": {"neighbours_A": {"Ru": [2.64, 2.64, 2.64, 2.64, 2.64, 2.64, 2.7, 2.7, 2.7, 2.7, 2.7, 2.7]}, "next_atom_beyond_those_A": 3.78, "Voronoi_volume_A3": 13.5}, "nearest_atom_to_that_site_now_A": 2.6, "Re_to_that_A": 2.6, "over_the_lowest_form_eV": {"r²SCAN": 0.08}}], "lowest_form_over_the_lowest_state_of_Re_here_eV": {"r²SCAN": 2.83, "PBEsol": 3.06, "RPBE": 2.67}, "main_hops": [{"hop": 1, "between_forms": ["D", "D"], "atoms_that_move_A": [["Re", 2.55]], "Re_at_the_top": {"neighbours_A": {"Ru": [2.45, 2.45, 2.45, 2.45]}, "next_atom_beyond_those_A": 2.97, "Voronoi_volume_A3": 17.2, "Bader_charge_e": 0.36}, "top_over_its_two_ends_eV": {"r²SCAN": [2.37, 2.37]}, "top_over_the_lowest_form_eV": {"r²SCAN": 2.45}}, {"hop": 2, "between_forms": ["D", "one that isn't listed"], "atoms_that_move_A": [["Ru", 2.58]], "Ru_at_the_top": {"neighbours_A": {"Re": [2.43], "Ru": [2.46, 2.46, 2.49]}, "next_atom_beyond_those_A": 2.93, "Voronoi_volume_A3": 17.3, "Bader_charge_e": 0.02}, "top_over_the_lowest_form_eV": {"r²SCAN": 2.46}}], "lowest_route_in_any_direction": {"hops_in_a_repeat": 6, "repeat_A": 4.26, "highest_hop": 2, "migration_barrier_eV": {"r²SCAN": 2.46, "PBEsol": 2.54, "RPBE": 2.28}}}, {"defect": "Re as an interstitial, or on a site beside an interstitial Ru atom", "not_calculated": "The learned potential put this defect's forms, and any routes that it found, over 1 eV above another's."}], "at_the_boundary": [{"defect": "Re on a site", "searched": {"PET-MAD": {"starts": 35, "forms": 19}, "r²SCAN": {"forms": 8}}, "forms": [{"form": "A", "Re": {"height_A": 0.8, "neighbours_A": {"Ru": [2.59, 2.59, 2.64, 2.65, 2.67, 2.71, 2.71, 2.71, 2.83, 2.84, 2.87, 2.91]}, "next_atom_beyond_those_A": 3.83, "Voronoi_volume_A3": 14.3, "from_the_nearest_Ru_site_A": 0.01, "Bader_charge_e": 0.31}, "over_the_lowest_form_eV": {"r²SCAN": 0.0}}, {"form": "B", "Re": {"height_A": 2.32, "neighbours_A": {"Ru": [2.61, 2.62, 2.62, 2.65, 2.66, 2.66, 2.68, 2.69, 2.7, 2.75, 2.86]}, "next_atom_beyond_those_A": 3.37, "Voronoi_volume_A3": 14.2, "from_the_nearest_Ru_site_A": 0.02, "Bader_charge_e": 0.36}, "over_the_lowest_form_eV": {"r²SCAN": 0.04}}, {"form": "C", "Re": {"height_A": 3.83, "neighbours_A": {"Ru": [2.64, 2.64, 2.64, 2.64, 2.65, 2.65, 2.65, 2.67, 2.72, 2.73, 2.79, 2.82]}, "next_atom_beyond_those_A": 3.81, "Voronoi_volume_A3": 13.7, "from_the_nearest_Ru_site_A": 0.02, "Bader_charge_e": 0.37}, "over_the_lowest_form_eV": {"r²SCAN": 0.06}}], "lowest_form_over_the_lowest_state_of_Re_here_eV": {"r²SCAN": 0.0, "PBEsol": 0.0, "RPBE": 0.0}}, {"defect": "Re in place of Ru, with one Ru vacancy", "searched": {"PET-MAD": {"starts": 292, "forms": 273, "paths": 919}, "r²SCAN": {"forms": 43, "paths": 33, "further_tops_looked_at": 12}}, "forms": [{"form": "A", "Re": {"height_A": 0.76, "neighbours_A": {"Ru": [2.57, 2.6, 2.64, 2.67, 2.68, 2.68, 2.69, 2.74, 2.76, 2.83, 2.83, 2.9]}, "next_atom_beyond_those_A": 3.8, "Voronoi_volume_A3": 14.1, "from_the_nearest_Ru_site_A": 0.06, "Bader_charge_e": 0.32}, "emptiest_Ru_site_before_it_was_emptied": {"height_A": 0.61, "neighbours_A": {"Ru": [2.38, 2.41, 2.55, 2.62, 2.62, 2.65, 2.65, 2.69, 2.91, 3.07, 3.07]}, "next_atom_beyond_those_A": 3.51, "Voronoi_volume_A3": 14.0}, "nearest_atom_to_that_site_now_A": 2.11, "Re_to_that_A": 4.0, "over_the_lowest_form_eV": {"r²SCAN": 0.0}}, {"form": "B", "Re": {"height_A": 3.77, "neighbours_A": {"Ru": [2.63, 2.63, 2.64, 2.64, 2.64, 2.65, 2.65, 2.68, 2.74, 2.75, 2.75, 2.94]}, "next_atom_beyond_those_A": 3.8, "Voronoi_volume_A3": 13.8, "from_the_nearest_Ru_site_A": 0.1, "Bader_charge_e": 0.37}, "emptiest_Ru_site_before_it_was_emptied": {"height_A": 0.61, "neighbours_A": {"Ru": [2.38, 2.41, 2.55, 2.62, 2.62, 2.65, 2.65, 2.69, 2.91, 3.07, 3.07]}, "next_atom_beyond_those_A": 3.51, "Voronoi_volume_A3": 14.0}, "nearest_atom_to_that_site_now_A": 2.12, "Re_to_that_A": 4.24, "over_the_lowest_form_eV": {"r²SCAN": 0.06}}, {"form": "C", "Re": {"height_A": 1.51, "neighbours_A": {"Ru": [2.6, 2.6, 2.62, 2.68, 2.69, 2.69, 2.7, 2.7, 2.73, 2.77]}, "next_atom_beyond_those_A": 3.25, "Voronoi_volume_A3": 15.5, "from_the_nearest_Ru_site_A": 0.27, "Bader_charge_e": 0.34}, "emptiest_Ru_site_before_it_was_emptied": {"height_A": 0.61, "neighbours_A": {"Ru": [2.38, 2.41, 2.55, 2.62, 2.62, 2.65, 2.65, 2.69, 2.91, 3.07, 3.07]}, "next_atom_beyond_those_A": 3.51, "Voronoi_volume_A3": 14.0}, "nearest_atom_to_that_site_now_A": 2.11, "Re_to_that_A": 2.11, "over_the_lowest_form_eV": {"r²SCAN": 0.07}}, {"form": "D", "Re": {"height_A": 0.64, "neighbours_A": {"Ru": [2.39, 2.41, 2.51, 2.58, 2.59, 2.62, 2.63, 2.72, 2.84, 3.07, 3.08]}, "next_atom_beyond_those_A": 3.43, "Voronoi_volume_A3": 13.7, "from_the_nearest_Ru_site_A": 0.04, "Bader_charge_e": 0.34}, "emptiest_Ru_site_before_it_was_emptied": {"height_A": 0.61, "neighbours_A": {"Ru": [2.38, 2.41, 2.55, 2.62, 2.62, 2.65, 2.65, 2.69, 2.91, 3.07, 3.07]}, "next_atom_beyond_those_A": 3.51, "Voronoi_volume_A3": 14.0}, "nearest_atom_to_that_site_now_A": 2.12, "Re_to_that_A": 4.26, "over_the_lowest_form_eV": {"r²SCAN": 0.29}}, {"form": "E", "Re": {"height_A": 1.82, "neighbours_A": {"Ru": [2.39, 2.42, 2.52, 2.58, 2.58, 2.63, 2.63, 2.69, 2.87, 3.02, 3.02]}, "next_atom_beyond_those_A": 3.48, "Voronoi_volume_A3": 13.6, "from_the_nearest_Ru_site_A": 0.06, "Bader_charge_e": 0.34}, "emptiest_Ru_site_before_it_was_emptied": {"height_A": 1.77, "neighbours_A": {"Ru": [2.38, 2.56, 2.58, 2.58, 2.59, 2.6, 2.66, 2.66, 2.75, 2.75, 2.88]}, "next_atom_beyond_those_A": 3.57, "Voronoi_volume_A3": 13.3}, "nearest_atom_to_that_site_now_A": 2.1, "Re_to_that_A": 4.26, "over_the_lowest_form_eV": {"r²SCAN": 0.38}}, {"form": "F", "Re": {"height_A": 3.08, "neighbours_A": {"Ru": [2.47, 2.59, 2.61, 2.62, 2.63, 2.65, 2.66, 2.66, 2.68, 2.82, 3.18]}, "next_atom_beyond_those_A": 3.71, "Voronoi_volume_A3": 14.5, "from_the_nearest_Ru_site_A": 0.06, "Bader_charge_e": 0.36}, "emptiest_Ru_site_before_it_was_emptied": {"height_A": 1.77, "neighbours_A": {"Ru": [2.38, 2.56, 2.58, 2.58, 2.59, 2.6, 2.66, 2.66, 2.75, 2.75, 2.88]}, "next_atom_beyond_those_A": 3.57, "Voronoi_volume_A3": 13.3}, "nearest_atom_to_that_site_now_A": 2.11, "Re_to_that_A": 2.55, "over_the_lowest_form_eV": {"r²SCAN": 0.44}}, {"form": "G", "Re": {"height_A": 0.69, "neighbours_A": {"Ru": [2.42, 2.45, 2.49, 2.57, 2.58, 2.67, 2.67, 2.9, 3.13, 3.13]}, "next_atom_beyond_those_A": 3.49, "Voronoi_volume_A3": 15.2, "from_the_nearest_Ru_site_A": 0.11, "Bader_charge_e": 0.31}, "emptiest_Ru_site_before_it_was_emptied": {"height_A": 2.08, "neighbours_A": {"Ru": [2.64, 2.64, 2.65, 2.65, 2.67, 2.69, 2.71, 2.71, 2.71, 2.74, 2.77, 2.79]}, "next_atom_beyond_those_A": 3.6, "Voronoi_volume_A3": 13.9}, "nearest_atom_to_that_site_now_A": 2.58, "Re_to_that_A": 2.58, "over_the_lowest_form_eV": {"r²SCAN": 1.41}}, {"form": "H", "Re": {"height_A": 0.66, "neighbours_A": {"Ru": [2.55, 2.6, 2.71, 2.75, 2.75, 2.77, 2.77, 2.94, 2.94, 3.0, 3.01, 3.14, 3.15]}, "next_atom_beyond_those_A": 3.68, "Voronoi_volume_A3": 15.9, "from_the_nearest_Ru_site_A": 1.02, "Bader_charge_e": 0.3}, "emptiest_Ru_site_before_it_was_emptied": {"height_A": 0.61, "neighbours_A": {"Ru": [2.38, 2.41, 2.55, 2.62, 2.62, 2.65, 2.65, 2.69, 2.91, 3.07, 3.07]}, "next_atom_beyond_those_A": 3.51, "Voronoi_volume_A3": 14.0}, "nearest_atom_to_that_site_now_A": 1.42, "Re_to_that_A": 1.42, "host_atoms_well_off_their_sites": 3, "over_the_lowest_form_eV": {"r²SCAN": 2.0}}], "main_hops": [{"hop": 1, "between_forms": ["F", "E"], "atoms_that_move_A": [["Ru", 2.62], ["Re", 2.54]], "Re_at_the_top": {"height_A": 2.47, "neighbours_A": {"Ru": [2.39, 2.43, 2.58, 2.6, 2.6, 2.64, 2.85]}, "next_atom_beyond_those_A": 3.03, "Voronoi_volume_A3": 15.9, "Bader_charge_e": 0.36}, "top_over_its_two_ends_eV": {"r²SCAN": [1.04, 1.09]}, "top_over_the_lowest_form_eV": {"r²SCAN": 1.47}}, {"hop": 2, "between_forms": ["H", "D"], "atoms_that_move_A": [["Ru", 1.56], ["Re", 1.43], ["Ru", 1.4]], "Re_at_the_top": {"height_A": 0.66, "neighbours_A": {"Ru": [2.37, 2.48, 2.55, 2.66, 2.7, 2.82, 2.82]}, "next_atom_beyond_those_A": 3.13, "Voronoi_volume_A3": 15.9, "Bader_charge_e": 0.35}, "top_over_its_two_ends_eV": {"r²SCAN": [0.35, 2.06]}, "top_over_the_lowest_form_eV": {"r²SCAN": 2.35}}, {"hop": 3, "between_forms": ["G", "D"], "atoms_that_move_A": [["Ru", 2.56], ["Ru", 2.25]], "Ru_at_the_top": {"height_A": 1.75, "neighbours_A": {"Ru": [2.43, 2.47, 2.47, 2.6, 2.68, 2.83, 2.83, 2.85, 2.85]}, "next_atom_beyond_those_A": 3.45, "Voronoi_volume_A3": 15.6, "Bader_charge_e": -0.0}, "top_over_its_two_ends_eV": {"r²SCAN": [0.95, 2.07]}, "top_over_the_lowest_form_eV": {"r²SCAN": 2.36}}], "lowest_route_along_[0001]": {"hops_in_a_repeat": 12, "repeat_A": {"[0001]": 4.26, "[4-510]": 0.0}, "highest_hop": 1, "migration_barrier_eV": {"r²SCAN": 1.47, "PBEsol": 1.52, "RPBE": 1.39}}, "lowest_route_along_[4-510]": {"hops_in_a_repeat": 20, "repeat_A": {"[0001]": 0.0, "[4-510]": 7.15}, "highest_hop": 3, "migration_barrier_eV": {"r²SCAN": 2.36, "PBEsol": 2.49, "RPBE": 2.21}}}, {"defect": "Re as an interstitial, or on a site beside an interstitial Ru atom", "searched": {"PET-MAD": {"starts": 203, "forms": 130, "paths": 687}, "r²SCAN": {"forms": 44, "paths": 16, "further_tops_looked_at": 7}}, "forms": [{"form": "A", "Re": {"height_A": 0.56, "neighbours_A": {"Ru": [2.59, 2.59, 2.61, 2.61, 2.61, 2.61, 2.62, 2.65, 2.66, 2.66, 2.68]}, "next_atom_beyond_those_A": 3.67, "Voronoi_volume_A3": 13.2, "from_the_nearest_Ru_site_A": 0.03, "Bader_charge_e": 0.4}, "Ru_atom_farthest_off_a_site": {"height_A": 0.59, "neighbours_A": {"Ru": [2.24, 2.37, 2.39, 2.52, 2.53]}, "next_atom_beyond_those_A": 2.85, "Voronoi_volume_A3": 14.3, "from_the_nearest_Ru_site_A": 1.23}, "Re_to_that_A": 4.29, "host_atoms_well_off_their_sites": 2, "over_the_lowest_form_eV": {"r²SCAN": 0.0}}, {"form": "B", "Re": {"height_A": 0.59, "neighbours_A": {"Ru": [2.6, 2.61, 2.63, 2.66, 2.66, 2.67, 2.68, 2.68, 2.74, 2.74, 2.97, 2.97]}, "next_atom_beyond_those_A": 3.72, "Voronoi_volume_A3": 14.2, "from_the_nearest_Ru_site_A": 0.13, "Bader_charge_e": 0.35}, "Ru_atom_farthest_off_a_site": {"height_A": 0.59, "neighbours_A": {"Ru": [2.23, 2.37, 2.39, 2.51, 2.53]}, "next_atom_beyond_those_A": 2.87, "Voronoi_volume_A3": 14.3, "from_the_nearest_Ru_site_A": 1.22}, "Re_to_that_A": 2.97, "host_atoms_well_off_their_sites": 2, "over_the_lowest_form_eV": {"r²SCAN": 0.0}}, {"form": "C", "Re": {"height_A": 0.84, "neighbours_A": {"Ru": [2.57, 2.58, 2.62, 2.65, 2.65, 2.7, 2.7, 2.8, 2.82, 2.86, 2.95, 2.99]}, "next_atom_beyond_those_A": 3.85, "Voronoi_volume_A3": 14.5, "from_the_nearest_Ru_site_A": 0.06, "Bader_charge_e": 0.28}, "Ru_atom_farthest_off_a_site": {"height_A": 0.47, "neighbours_A": {"Ru": [2.13, 2.48, 2.55, 2.56, 2.58, 2.58, 2.63, 2.63, 2.68]}, "next_atom_beyond_those_A": 3.45, "Voronoi_volume_A3": 13.2, "from_the_nearest_Ru_site_A": 1.47}, "Re_to_that_A": 4.67, "host_atoms_well_off_their_sites": 1, "over_the_lowest_form_eV": {"r²SCAN": 0.11}}, {"form": "D", "Re": {"height_A": 0.59, "neighbours_A": {"Ru": [2.65, 2.66, 2.66, 2.66, 2.66, 2.67, 2.72, 2.77, 2.78, 2.82, 2.87, 2.88]}, "next_atom_beyond_those_A": 3.69, "Voronoi_volume_A3": 14.6, "from_the_nearest_Ru_site_A": 0.04, "Bader_charge_e": 0.3}, "Ru_atom_farthest_off_a_site": {"height_A": 0.47, "neighbours_A": {"Ru": [2.14, 2.47, 2.55, 2.55, 2.58, 2.58, 2.62, 2.63, 2.67]}, "next_atom_beyond_those_A": 3.46, "Voronoi_volume_A3": 13.2, "from_the_nearest_Ru_site_A": 1.47}, "Re_to_that_A": 3.9, "host_atoms_well_off_their_sites": 1, "over_the_lowest_form_eV": {"r²SCAN": 0.25}}, {"form": "E", "Re": {"height_A": 0.59, "neighbours_A": {"Ru": [2.65, 2.65, 2.66, 2.66, 2.67, 2.67, 2.74, 2.74, 2.8, 2.8, 2.85, 2.9]}, "next_atom_beyond_those_A": 3.71, "Voronoi_volume_A3": 14.7, "from_the_nearest_Ru_site_A": 0.04, "Bader_charge_e": 0.3}, "Ru_atom_farthest_off_a_site": {"height_A": 0.5, "neighbours_A": {"Ru": [2.14, 2.46, 2.55, 2.55, 2.56, 2.59, 2.64, 2.65, 2.7]}, "next_atom_beyond_those_A": 3.48, "Voronoi_volume_A3": 13.2, "from_the_nearest_Ru_site_A": 1.49}, "Re_to_that_A": 3.89, "host_atoms_well_off_their_sites": 2, "over_the_lowest_form_eV": {"r²SCAN": 0.25}}, {"form": "F", "Re": {"height_A": 0.58, "neighbours_A": {"Ru": [2.28, 2.37, 2.39, 2.52, 2.54]}, "next_atom_beyond_those_A": 2.86, "Voronoi_volume_A3": 14.4, "from_the_nearest_Ru_site_A": 1.25, "Bader_charge_e": 0.41}, "host_atoms_well_off_their_sites": 1, "over_the_lowest_form_eV": {"r²SCAN": 0.29}}, {"form": "G", "Re": {"height_A": 1.68, "neighbours_A": {"Ru": [2.17, 2.46, 2.55, 2.55, 2.57, 2.58, 2.65, 2.65, 2.76]}, "next_atom_beyond_those_A": 3.53, "Voronoi_volume_A3": 13.5, "from_the_nearest_Ru_site_A": 0.69, "Bader_charge_e": 0.39}, "Ru_atom_farthest_off_a_site": {"height_A": 0.49, "neighbours_A": {"Re": [2.17], "Ru": [2.48, 2.55, 2.56, 2.57, 2.59, 2.62, 2.62, 2.67]}, "next_atom_beyond_those_A": 3.46, "Voronoi_volume_A3": 13.3, "from_the_nearest_Ru_site_A": 1.49}, "Re_to_that_A": 2.17, "host_atoms_well_off_their_sites": 1, "over_the_lowest_form_eV": {"r²SCAN": 0.49}}, {"form": "H", "Re": {"height_A": 1.69, "neighbours_A": {"Ru": [2.35, 2.4, 2.43, 2.51, 2.52]}, "next_atom_beyond_those_A": 2.81, "Voronoi_volume_A3": 15.2, "from_the_nearest_Ru_site_A": 1.28, "Bader_charge_e": 0.42}, "Ru_atom_farthest_off_a_site": {"height_A": 0.26, "neighbours_A": {"Ru": [2.31, 2.54, 2.56, 2.56, 2.61, 2.67, 2.7, 2.71, 2.73, 3.05]}, "next_atom_beyond_those_A": 3.42, "Voronoi_volume_A3": 14.1, "from_the_nearest_Ru_site_A": 1.28}, "Re_to_that_A": 4.01, "host_atoms_well_off_their_sites": 3, "over_the_lowest_form_eV": {"r²SCAN": 0.84}}], "main_hops": [{"hop": 1, "between_forms": ["G", "H"], "atoms_that_move_A": [["Ru", 1.51], ["Ru", 1.34], ["Re", 1.11]], "Re_at_the_top": {"height_A": 1.81, "neighbours_A": {"Ru": [2.29, 2.39, 2.4, 2.45, 2.54, 2.58, 2.83, 2.86]}, "next_atom_beyond_those_A": 3.03, "Voronoi_volume_A3": 13.6, "Bader_charge_e": 0.37}, "top_over_its_two_ends_eV": {"r²SCAN": [0.62, 0.27]}, "top_over_the_lowest_form_eV": {"r²SCAN": 1.11}}, {"hop": 2, "between_forms": ["one that isn't listed", "one that isn't listed"], "atoms_that_move_A": [["Ru", 2.83], ["Re", 2.82], ["Ru", 2.55], ["Ru", 1.22]], "Re_at_the_top": {"height_A": 0.1, "neighbours_A": {"Ru": [2.34, 2.41, 2.45, 2.49, 2.56, 2.58, 2.7, 2.83, 2.94]}, "next_atom_beyond_those_A": 3.12, "Voronoi_volume_A3": 13.5, "Bader_charge_e": 0.38}, "top_over_the_lowest_form_eV": {"r²SCAN": 3.19}}, {"hop": 3, "between_forms": ["E", "F"], "atoms_that_move_A": [["Ru", 2.86], ["Re", 2.82], ["Ru", 2.54], ["Ru", 1.58], ["Ru", 1.27]], "Re_at_the_top": {"height_A": 0.52, "neighbours_A": {"Ru": [2.31, 2.33, 2.34, 2.61, 2.66, 2.66, 2.67, 2.78, 2.83]}, "next_atom_beyond_those_A": 3.21, "Voronoi_volume_A3": 13.3, "Bader_charge_e": 0.33}, "top_over_its_two_ends_eV": {"r²SCAN": [2.98, 2.94]}, "top_over_the_lowest_form_eV": {"r²SCAN": 3.24}}, {"hop": 4, "between_forms": ["D", "E"], "atoms_that_move_A": [["Ru", 2.7], ["Ru", 2.6], ["Ru", 2.52]], "Ru_at_the_top": {"height_A": 0.34, "neighbours_A": {"Ru": [2.33, 2.36, 2.4, 2.52, 2.54, 2.61, 2.81, 2.85]}, "next_atom_beyond_those_A": 3.36, "Voronoi_volume_A3": 14.2, "Bader_charge_e": -0.03}, "top_over_its_two_ends_eV": {"r²SCAN": [3.01, 3.01]}, "top_over_the_lowest_form_eV": {"r²SCAN": 3.26}}], "lowest_route_along_[0001]": {"hops_in_a_repeat": 5, "repeat_A": {"[0001]": 4.26, "[4-510]": 0.0}, "highest_hop": 1, "migration_barrier_eV": {"r²SCAN": 1.11, "PBEsol": 1.09, "RPBE": 1.03}}, "lowest_route_along_[4-510]": {"hops_in_a_repeat": 7, "repeat_A": {"[0001]": 4.26, "[4-510]": 7.15}, "highest_hop": 4, "migration_barrier_eV": {"r²SCAN": 3.26, "PBEsol": 3.38, "RPBE": 3.05}}}], "result": {"in the perfect crystal": {"carried_in_r²SCAN_by": "Re in place of Ru, with one Ru vacancy", "activation_energy_eV": {"r²SCAN": 5.3, "PBEsol": 5.6, "RPBE": 4.95}}, "along [0001]": {"carried_in_r²SCAN_by": "Re as an interstitial, or on a site beside an interstitial Ru atom", "activation_energy_eV": {"r²SCAN": 2.44, "PBEsol": 2.64, "RPBE": 2.28}}, "along [4-510]": {"carried_in_r²SCAN_by": "Re in place of Ru, with one Ru vacancy", "activation_energy_eV": {"r²SCAN": 3.58, "PBEsol": 3.81, "RPBE": 3.35}}, "segregation_energy_eV_negative_if_bound": {"r²SCAN": -0.15, "PBEsol": -0.17, "RPBE": -0.13}, "easiest_top_over_the_lowest_state_in_the_perfect_crystal_eV": {"r²SCAN": 2.29, "PBEsol": 2.47, "RPBE": 2.15}, "easiest_direction_less_the_perfect_crystal_eV": {"r²SCAN": -2.86, "PBEsol": -2.95, "RPBE": -2.67}, "agreement": "The methods agree on the sign. In r²SCAN, PBEsol and RPBE the activation energy is lower along the boundary. They span 0.28 eV, or 9% of the largest.", "with_the_segregation_energy_counted": {"about": "That difference plus the segregation energy is the change in the activation energy of the flux of Re, while it's dilute and in equilibrium with the perfect crystal. A strongly bound one soon fills its sites, and then gains less.", "easiest_direction_less_the_perfect_crystal_eV": {"r²SCAN": -3.01, "PBEsol": -3.13, "RPBE": -2.79}, "agreement": "The methods agree on the sign. In r²SCAN, PBEsol and RPBE that flux has a lower activation energy along the boundary. They span 0.34 eV, or 11% of the largest."}, "log10_rates": {"about": "The common logarithm of (kT/h) exp(−E/kT), per second, with that activation energy as E. The prefactor is assumed, and entropies and correlation are left out, so it may be off by a few powers of ten.", "at_100_C": {"easiest direction": {"r²SCAN": -20.1, "PBEsol": -22.8, "RPBE": -17.9, "spread": 4.9}, "perfect crystal": {"r²SCAN": -58.7, "PBEsol": -62.7, "RPBE": -54.0, "spread": 8.7}}, "at_400_C": {"easiest direction": {"r²SCAN": -5.1, "PBEsol": -6.6, "RPBE": -3.9, "spread": 2.7}, "perfect crystal": {"r²SCAN": -26.5, "PBEsol": -28.8, "RPBE": -23.9, "spread": 4.9}}}}, "structures": {"of": "Re as an interstitial, or on a site beside an interstitial Ru atom, at the boundary, relaxed in r²SCAN", "cell_A": [[4.2623, 7.1544, 0.0], [-4.2623, 7.1544, 0.0], [0.0, 0.0, 24.4834]], "boundary_at_z_A": 12.24, "symbols": "Ru Ru Ru Ru Ru Ru Ru Ru Ru Ru Ru Ru Ru Ru Ru Ru Ru Ru Ru Ru Ru Ru Ru Ru Ru Ru Ru Ru Ru Ru Ru Ru Ru Ru Ru Ru Ru Ru Ru Ru Ru Ru Ru Ru Ru Ru Ru Ru Ru Ru Ru Ru Ru Ru Ru Ru Ru Ru Ru Ru Ru Ru Ru Ru Ru Ru Ru Ru Ru Ru Ru Ru Ru Ru Ru Ru Ru Ru Ru Ru Ru Ru Ru Ru Ru Ru Ru Ru Ru Ru Ru Ru Ru Ru Ru Ru Ru Ru Ru Ru Ru Ru Ru Ru Ru Ru Ru Ru Re", "lowest_form_A": [[1.07, 2.71, 0.56], [3.2, 4.31, 0.59], [1.07, 0.13, 0.99], [3.2, 1.68, 1.77], [1.07, 2.33, 22.51], [3.2, 6.45, 23.43], [1.07, 4.99, 23.68], [3.2, 1.66, 23.88], [1.07, 9.87, 0.56], [3.2, 11.46, 0.59], [1.07, 7.28, 0.99], [3.2, 8.84, 1.77], [1.07, 9.48, 22.51], [3.2, 13.6, 23.43], [1.07, 12.14, 23.68], [3.2, 8.81, 23.88], [1.06, 4.82, 2.04], [3.2, 6.3, 2.31], [1.07, 2.25, 3.1], [3.2, 3.8, 3.27], [1.06, 6.86, 3.79], [3.2, 1.22, 4.24], [1.07, 4.31, 4.73], [3.2, 5.84, 4.99], [1.06, 1.74, 5.67], [3.2, 3.28, 5.93], [1.07, 6.36, 6.46], [3.2, 0.73, 6.83], [1.07, 3.81, 7.38], [3.2, 5.34, 7.62], [1.06, 1.26, 8.28], [3.2, 2.78, 8.6], [1.1, 5.87, 9.07], [3.2, 0.19, 9.37], [1.07, 3.31, 10.04], [3.2, 4.82, 10.24], [1.24, 0.8, 10.87], [3.2, 2.38, 11.33], [0.99, 5.43, 11.59], [3.2, 4.59, 12.83], [1.02, 2.85, 12.83], [4.32, 7.33, 12.83], [1.0, 5.4, 14.06], [3.2, 2.44, 14.36], [1.2, 0.88, 14.8], [3.2, 4.89, 15.44], [1.07, 3.36, 15.64], [3.2, 0.27, 16.23], [1.08, 5.93, 16.58], [3.2, 2.85, 17.07], [1.07, 1.31, 17.38], [3.2, 5.42, 18.03], [1.06, 3.88, 18.28], [3.2, 0.8, 18.83], [1.07, 6.43, 19.21], [3.2, 3.36, 19.74], [1.06, 1.82, 19.96], [3.2, 5.9, 20.68], [1.07, 4.38, 20.95], [3.2, 1.31, 21.38], [1.06, 6.95, 21.83], [3.2, 3.9, 22.42], [1.07, 11.98, 2.04], [3.2, 13.46, 2.31], [1.07, 9.4, 3.1], [3.2, 10.95, 3.27], [1.07, 14.01, 3.79], [3.2, 8.37, 4.25], [1.07, 11.46, 4.73], [3.2, 13.0, 4.99], [1.07, 8.9, 5.67], [3.2, 10.43, 5.92], [1.06, 13.52, 6.46], [3.2, 7.88, 6.84], [1.07, 10.96, 7.38], [3.2, 12.5, 7.62], [1.07, 8.41, 8.28], [3.2, 9.93, 8.6], [1.04, 13.02, 9.07], [3.2, 7.38, 9.46], [1.06, 10.46, 10.04], [3.2, 11.95, 10.18], [0.9, 7.95, 10.87], [3.2, 9.43, 11.23], [1.14, 12.58, 11.59], [1.11, 10.01, 12.83], [2.08, 7.33, 12.83], [3.2, 14.15, 13.24], [1.14, 12.56, 14.06], [3.2, 9.47, 14.42], [0.93, 8.03, 14.8], [3.2, 12.01, 15.45], [1.06, 10.51, 15.64], [3.2, 7.43, 16.21], [1.05, 13.09, 16.58], [3.2, 9.99, 17.07], [1.06, 8.46, 17.38], [3.2, 12.58, 18.03], [1.07, 11.04, 18.28], [3.2, 7.95, 18.81], [1.07, 13.59, 19.21], [3.2, 10.51, 19.74], [1.07, 8.98, 19.96], [3.2, 13.06, 20.67], [1.06, 11.54, 20.95], [3.2, 8.46, 21.38], [1.07, 14.11, 21.83], [3.2, 11.05, 22.42], [-1.06, 4.41, 12.81]], "top_of_the_easiest_route_A": [[1.07, 2.71, 0.56], [3.2, 4.31, 0.59], [1.07, 0.13, 0.99], [3.2, 1.68, 1.77], [1.07, 2.33, 22.51], [3.2, 6.45, 23.43], [1.07, 4.99, 23.68], [3.2, 1.66, 23.88], [1.07, 9.87, 0.56], [3.2, 11.46, 0.59], [1.07, 7.28, 0.99], [3.2, 8.84, 1.77], [1.07, 9.48, 22.51], [3.2, 13.6, 23.43], [1.07, 12.14, 23.68], [3.2, 8.81, 23.88], [1.06, 4.82, 2.05], [3.2, 6.31, 2.31], [1.06, 2.26, 3.1], [3.19, 3.8, 3.27], [1.06, 6.87, 3.8], [3.19, 1.23, 4.26], [1.06, 4.32, 4.74], [3.19, 5.86, 5.0], [1.06, 1.77, 5.69], [3.19, 3.3, 5.94], [1.06, 6.38, 6.47], [3.19, 0.75, 6.84], [1.06, 3.83, 7.39], [3.18, 5.36, 7.64], [1.07, 1.27, 8.31], [3.19, 2.8, 8.59], [1.04, 5.9, 9.09], [3.17, 0.26, 9.49], [1.06, 3.31, 10.05], [3.19, 4.88, 10.25], [1.07, 0.8, 11.01], [3.19, 2.33, 11.31], [1.02, 5.35, 11.58], [3.2, 4.46, 12.82], [1.1, 2.83, 12.81], [2.97, 6.92, 11.89], [1.06, 5.51, 14.01], [3.32, 2.42, 14.33], [1.72, 0.57, 14.26], [3.18, 4.83, 15.42], [1.11, 3.27, 15.55], [3.25, 0.25, 16.21], [1.07, 5.86, 16.59], [3.2, 2.8, 17.07], [1.07, 1.27, 17.34], [3.22, 5.4, 18.03], [1.08, 3.86, 18.27], [3.2, 0.78, 18.81], [1.07, 6.41, 19.21], [3.21, 3.34, 19.72], [1.08, 1.81, 19.93], [3.2, 5.89, 20.68], [1.07, 4.37, 20.94], [3.2, 1.3, 21.38], [1.07, 6.95, 21.82], [3.2, 3.89, 22.42], [1.06, 11.98, 2.05], [3.19, 13.46, 2.32], [1.06, 9.41, 3.1], [3.19, 10.96, 3.27], [1.06, 14.02, 3.8], [3.19, 8.39, 4.25], [1.06, 11.48, 4.74], [3.19, 13.02, 5.0], [1.06, 8.93, 5.68], [3.19, 10.46, 5.94], [1.06, 13.53, 6.47], [3.19, 7.91, 6.82], [1.06, 10.99, 7.39], [3.18, 12.52, 7.64], [1.05, 8.43, 8.3], [3.18, 9.96, 8.6], [1.05, 13.06, 9.08], [3.21, 7.44, 9.39], [1.05, 10.5, 10.08], [3.18, 12.02, 10.24], [0.98, 8.0, 10.9], [3.21, 9.46, 11.28], [1.1, 12.57, 11.63], [3.26, 11.55, 12.83], [1.12, 9.97, 12.81], [3.24, 14.1, 12.27], [1.18, 12.36, 14.06], [3.22, 9.43, 14.35], [1.07, 7.89, 14.57], [3.26, 12.0, 15.44], [1.12, 10.43, 15.64], [3.09, 7.44, 16.31], [1.1, 13.07, 16.53], [3.24, 9.96, 17.06], [1.05, 8.45, 17.38], [3.2, 12.56, 18.03], [1.07, 11.02, 18.25], [3.21, 7.94, 18.86], [1.07, 13.57, 19.21], [3.2, 10.5, 19.72], [1.07, 8.97, 19.95], [3.2, 13.05, 20.67], [1.07, 11.53, 20.95], [3.2, 8.46, 21.38], [1.07, 14.1, 21.82], [3.2, 11.04, 22.42], [3.72, 6.95, 14.05]]}, "notes_on_the_results": {"doubts": ["For Re in place of Ru, with one Ru vacancy, at the boundary: in this narrow cell it can travel through its periodic image, by a closed row of displaced atoms or by leaving a part of itself behind, which is no lone defect's route. Such forms, and the hops whose proposed paths do so, were set aside. ", "For Re as an interstitial, or on a site beside an interstitial Ru atom, at the boundary: its highest hop along [4-510] moves 3 atoms at once, by 7.8 Å in all, in a cell only 8.3 Å wide, so its barrier may depend on that width."]}, "run_times": ["search for forms and paths on the learned potential PET-MAD, 39 runs (95 to 109 atoms): 2 to 2,117 s each on 8 vCPUs (AMD EPYC, AMD EPYC 9755, Intel Xeon).", "search for forms and paths on the learned potential PET-MAD, 6 runs (107 to 109 atoms): 51 to 3,531 s each on 16 vCPUs (AMD EPYC, AMD EPYC 9755, Intel Xeon).", "force constants on the learned potential PET-MAD, from which DFT's optimiser starts, 34 runs (107 to 109 atoms): 29 to 229 s each on 8 vCPUs (AMD EPYC, AMD EPYC 9755, Intel Xeon).", "r²SCAN relaxations of forms, paths and saddles in the DFT code, 45 runs (107 to 109 atoms): 10 to 253 s each on one H100.", "r²SCAN single point, with a search for lower electronic states, in the DFT code, 26 runs (107 to 109 atoms): 35 to 50 s each on one H100.", "PBEsol stresses of the perfect crystal, for its lattice, in the DFT code (2 atoms): 13 s on 16 vCPUs (AMD EPYC).", "PBEsol single point, with a search for lower electronic states, in the DFT code, 18 runs (95 to 109 atoms): 238 to 901 s each on 8 vCPUs (AMD EPYC, AMD EPYC 9755, Intel Xeon).", "RPBE stresses of the perfect crystal, for its lattice, in the DFT code (2 atoms): 13 s on 16 vCPUs (AMD EPYC).", "RPBE single point, with a search for lower electronic states, in the DFT code, 18 runs (95 to 109 atoms): 251 to 1,004 s each on 8 vCPUs (AMD EPYC, AMD EPYC 9755, Intel Xeon).", "r²SCAN single point, with a search for lower electronic states, in the DFT code (108 atoms): 37 s on one H200.", "r²SCAN relaxations of forms, paths and saddles in the DFT code, 14 runs (95 to 96 atoms): 264 to 792 s each on 8 vCPUs (AMD EPYC 9755).", "r²SCAN single point, with a search for lower electronic states, in the DFT code, 8 runs (95 to 96 atoms): 676 to 1,490 s each on 8 vCPUs (AMD EPYC, AMD EPYC 9755)."]}